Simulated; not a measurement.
{"formula": "Ba2SiSe4", "space_group": "Pnma", "property": "spin–orbit splittings at the band edges", "method": {"name": "r²SCAN with spin–orbit coupling", "program": "dft", "known_error": "In our tests on 11 semiconductors with no atom heavier than tellurium, r²SCAN's split-off energies were typically 5% under the measured ones (in Carrier and Wei, arXiv:cond-mat/0403409), while its gaps are usually too narrow, and its spin splittings have had only one test against measurement (Sakano et al., arXiv:1205.3005)."}, "notes": ["The bands, and so the gap, were made self-consistent with spin–orbit coupling, with no atom moved.", "The crystal has an inversion, which with time reversal keeps every level twofold, so no band's spins are split.", "Coordinates of k are in the reciprocal axes of the conventional cell.", "The remaining notes are on the crystal's structure and ground state.", "The gap in r²SCAN+rVV10 is typically 20 to 30% too narrow, by our tests."], "caution": "The crystal's structure or ground state is in some doubt; see the notes after the results.", "values": {"r²SCAN_gap_without_the_coupling_eV": 2.65, "r²SCAN_gap_with_the_coupling_eV": 2.62, "valence_top_at": "near k = (0, 0.04, 0)", "conduction_bottom_at": "Γ", "valence_spin_splitting_meV": 0, "valence_spin_splitting_coefficient_α_eV_Å": 0, "conduction_spin_splitting_meV": 0, "conduction_spin_splitting_coefficient_α_eV_Å": 0}, "structure": {"cell": {"a": 9.279, "b": 7.061, "c": 12.619}, "sites": [["Ba", "4c", 0.0208, 0.25, 0.166], ["Ba", "4c", 0.3739, 0.25, 0.9149], ["Si", "4c", 0.2689, 0.25, 0.5756], ["Se", "4c", 0.0103, 0.25, 0.9004], ["Se", "4c", 0.1891, 0.25, 0.4061], ["Se", "8d", 0.1728, 0.5119, 0.6473]], "relaxed_in": "r²SCAN+rVV10", "starting_structure": "a calculated one from the Alexandria database"}, "ground_state": {"method": "r²SCAN+rVV10", "program": "dft", "energy_above_hull_meV_per_atom": 23, "magnetic_order": "none"}, "notes_on_the_results": {"notes": ["Without the coupling, neither edge is a threefold level that lies clear of the other bands, so no split-off energy is given.", "The remaining notes are on the crystal's structure and ground state.", "The crystal lies 23 meV per atom above another structure of this formula, one from the Materials Project in space group P2_1/m."]}, "run_times": {"this_property": ["r²SCAN single point (28 atoms, 12 k-points): 22 s on 4 vCPUs (Intel Xeon).", "r²SCAN single point (28 atoms, 48 k-points): 18 s on 16 vCPUs (Intel Xeon).", "r²SCAN single point with band energies, 3 runs (28 atoms, 12 k-points): from 12 s (bands at 8 k-points) to 38 s (bands at 45 k-points) on 16 vCPUs (Intel Xeon), summing to 86 s.", "r²SCAN single point with band energies, 2 runs (28 atoms, 12 k-points): 21 s (bands at 5 k-points) and 33 s (bands at 6 k-points) on 4 vCPUs (Intel Xeon).", "r²SCAN+SOC single point with band energies (28 atoms, 12 k-points, with a search for the band edges over many further k-points): 66 s on 16 vCPUs (Intel Xeon).", "Together these used 50 vCPU-minutes."]}}